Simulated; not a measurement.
{"formula": "Ba6SbP2Cl3", "space_group": "C2/m", "property": "relaxed structure and formation energy", "method": {"name": "r²SCAN+rVV10", "program": "dft"}, "notes": ["A learned potential took the relaxation's first steps, and DFT finished it. No distortion of lower symmetry was looked for, except any that an order of spins or orbitals brings, so the crystal may be unstable against one.", "The values with spin–orbit coupling rest on a further run, with no atom moved. All the others leave it out.", "The hull is built from a list of measured and predicted phases of these elements, in the same method. Most of those were relaxed by a learned potential and then loosely by DFT, which in a few left the potential's cell as it was.", "A label such as Ba1 counts that element's sites, in the structure's order.", "The formation energy is relative to bcc Ba, rhombohedral Sb, black P (measured enthalpies usually start from red P or else from white P, which lies higher) and Cl₂ molecules.", "Our list of phases has no other structure of this formula, so none was compared.", "Without spin–orbit coupling, a narrow gap in r²SCAN+rVV10 of a compound of Sb, Te, Hg or Tl can be too wide as well as too narrow."], "values": {"formation_energy_eV_per_atom": -1.962, "energy_above_hull_meV_per_atom": 37, "cohesive_energy_eV_per_atom": 4.23, "band_gap_eV": 0.85, "gap_is_direct": false, "least_direct_gap_eV": 0.87, "density_g_per_cm3": 4.24, "volume_Å3_per_atom": 36.34, "magnetic_order": "none", "formation_energy_with_spin_orbit_eV_per_atom": -1.962, "band_gap_with_spin_orbit_eV": 0.81, "least_direct_gap_with_spin_orbit_eV": 0.83, "dimensions_of_bonding": 3, "is_polar": false, "nearest_neighbours_Å": {"Ba–P": 3.18, "Ba–Cl": 3.27, "Ba–Sb": 3.34}, "neighbours": {"Ba1": "2 P at 3.21 Å, 3 Cl (1 at 3.27 and 2 at 3.46 Å) and 1 Sb at 3.36 Å", "Ba2": "3 P (1 at 3.18 and 2 at 3.20 Å) and 3 Cl (2 at 3.40 and 1 at 3.43 Å) [BaP₃Cl₃ octahedron, angles 88 to 96°]", "Ba3": "1 P at 3.19 Å, 3 Cl (2 at 3.30 and 1 at 3.48 Å) and 2 Sb at 3.34 Å [BaPCl₃, with angles of 90, 92 and 180°]", "Sb": "6 Ba (4 at 3.34 and 2 at 3.36 Å) [octahedron, angles 83 to 97°]", "P": "6 Ba at 3.18 to 3.21 Å", "Cl1": "6 Ba (4 at 3.30 and 2 at 3.43 Å)", "Cl2": "6 Ba at 3.27 to 3.48 Å"}, "lowest_mixture_of_other_formulas": [{"formula": "Ba2PCl", "space_group": "R-3m", "share_of_atoms": 0.667, "formation_energy_eV_per_atom": -1.997, "structure_is_from": "the Materials Project"}, {"formula": "Ba5Sb3Cl", "space_group": "P6_3/mcm", "share_of_atoms": 0.25, "formation_energy_eV_per_atom": -1.661, "structure_is_by_analogy": true}, {"formula": "BaCl2", "space_group": "Pnma", "share_of_atoms": 0.083, "formation_energy_eV_per_atom": -3.03, "structure_is_from": "the Materials Project"}], "energy_above_that_mixture_meV_per_atom": 37}, "structure": {"cell": {"a": 20.226, "b": 4.746, "c": 9.246, "beta": 100.68}, "sites": [["Ba", "4i", 0.168, 0, 0.1067], ["Ba", "4i", 0.1728, 0, 0.5734], ["Ba", "4i", 0.4925, 0, 0.7439], ["Sb", "2a", 0, 0, 0], ["P", "4i", 0.3323, 0, 0.6601], ["Cl", "2c", 0, 0, 0.5], ["Cl", "4i", 0.3325, 0, 0.1653]], "relaxed_in": "r²SCAN+rVV10", "before_relaxation": {"source": "a calculated one from the Alexandria database", "space_group": "C2/m", "cell": {"a": 20.76, "b": 4.768, "c": 9.499, "beta": 102.49}, "sites": [["Ba", "4i", 0.167, 0, 0.1096], ["Ba", "4i", 0.1746, 0, 0.5698], ["Ba", "4i", 0.49, 0, 0.7459], ["Sb", "2a", 0, 0, 0], ["P", "4i", 0.3319, 0, 0.6605], ["Cl", "2c", 0, 0, 0.5], ["Cl", "4i", 0.3307, 0, 0.1666]]}}, "notes_on_the_results": {"notes": ["Through its 2 P and 3 Cl, Ba1 shares edges with 8 Ba, and corners with 9 Ba (Ba–P/Cl–Ba 88 to 178°). Through its 3 P and 3 Cl, Ba2 shares edges with 12 Ba, and corners with 6 Ba (Ba–P/Cl–Ba 178 to 180°). Through its 1 P and 3 Cl, Ba3 shares edges with 5 Ba, and corners with 10 Ba (Ba–P/Cl–Ba 88 to 180°). That count leaves out Sb.", "No moments survive from a start with parallel spins.", "The band gap is indirect, from Γ to the zone-boundary point k = (1, 0, 0). The least direct gap lies at the zone-boundary point k = (1, 0, 0). Here k is in the reciprocal axes of the conventional cell."], "on_the_method": {"known_error": "On compounds with a large volume per atom in our tests, it missed measured formation enthalpies by 0.06 eV per atom and volumes by 1.7% on average. Its competing phases and elements may have used any of our builds. Put on one zero, their energies agreed within 0.13 meV per atom in nine of ten, but about one magnetic run in fifty ended in another state."}}, "run_times": {"relaxation_and_ground_state": ["The learned potential PET-MAD, first guess at the structure, which DFT may not use (12 atoms): 12 s on 4 vCPUs (AMD EPYC).", "r²SCAN+rVV10 single point, 2 runs (12 atoms): 17 s (36 k-points) and 38 s (25 k-points, spin-polarised) on 4 vCPUs (Intel Xeon).", "r²SCAN+rVV10 relaxation, 2 runs (12 atoms): 14 s (25 k-points, 8 steps) and 18 s (96 k-points, 2 steps) on 16 vCPUs (Intel Xeon).", "r²SCAN+rVV10 single point with band energies, 3 runs (12 atoms, 60 k-points): from 12 s (bands at 102 k-points) to 12 s (bands at 15 k-points) on 16 vCPUs (Intel Xeon), summing to 36 s.", "r²SCAN+rVV10+SOC single point with band energies (12 atoms, 36 k-points, bands at 10 k-points): 20 s on 16 vCPUs (Intel Xeon).", "Together these used 28 vCPU-minutes."]}}